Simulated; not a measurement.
{"formula": "InBF4", "space_group": "Pnma", "property": "elastic stiffness", "method": {"name": "r²SCAN, from the stresses under strains of about 1% with the atoms relaxed, at 0 K", "program": "dft", "known_error": "In our tests of r²SCAN on semiconductors and insulators without moments, the bulk modulus was typically 6% from the measured one (167 crystals), and the shear modulus 4%, mostly too high (57)."}, "notes": ["The constants are the independent ones, in Voigt's notation, with x along a and y in the plane of a and b.", "The first three moduli are a polycrystal's, as Hill's means of Reuss's and Voigt's bounds, and they give the sound speeds and the Debye temperature. The hydrostatic bulk modulus is a single crystal's, in the limit of zero pressure. The minimum conductivity is Cahill's estimate of what vibrations alone would carry in the same solid fully disordered, at high temperature, and isn't the crystal's.", "An elastically stable crystal can still have unstable vibrations.", "The remaining notes are on the crystal's structure and ground state.", "The gap of a halide in r²SCAN is typically 25 to 35% too narrow, by our tests."], "structure": {"cell": {"a": 9.054, "b": 5.606, "c": 7.282}, "sites": [["In", "4c", 0.184, 0.25, 0.1697], ["B", "4c", 0.0694, 0.25, 0.6844], ["F", "4c", 0.1858, 0.25, 0.557], ["F", "4c", 0.4333, 0.25, 0.9038], ["F", "8d", 0.0821, 0.0458, 0.7967]], "relaxed_in": "r²SCAN", "starting_structure": "a measured one from the Crystallography Open Database"}, "values": {"bulk_modulus_GPa": 18.7, "shear_modulus_GPa": 4.7, "young_modulus_GPa": 13.1, "poisson_ratio": 0.38, "elastically_stable": true, "elastic_constants_GPa": {"C11": 27.1, "C12": 21.9, "C13": 12.6, "C22": 26.3, "C23": 11.8, "C33": 25.0, "C44": 2.8, "C55": 5.6, "C66": 7.6}, "density_g_per_cm3": 3.62, "hydrostatic_bulk_modulus_GPa": 18.4, "bulk_modulus_bounds_GPa": [18.4, 19.0], "shear_modulus_bounds_GPa": [4.1, 5.3], "universal_anisotropy_index": 1.5, "bulk_over_shear_modulus": 3.95, "young_moduli_along_x_y_z_GPa": [8.5, 8.5, 18.8], "linear_compressibilities_along_x_y_z_per_TPa": [10.6, 17.3, 26.5], "longitudinal_sound_speed_km_per_s": 2.63, "transverse_sound_speed_km_per_s": 1.14, "mean_sound_speed_km_per_s": 1.29, "debye_temperature_K": 154, "minimum_lattice_thermal_conductivity_W_per_m_K": 0.44}, "ground_state": {"method": "r²SCAN", "program": "dft", "energy_above_hull_meV_per_atom": 0, "magnetic_order": "none"}, "run_times": {"this_property": ["r²SCAN relaxation in a fixed cell for the elastic constants, 7 runs (24 atoms, 48 k-points): from 7 s (1 step) to 23 s (6 steps) on 16 vCPUs (AMD EPYC), summing to 1.9 min."]}}